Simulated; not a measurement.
{"formula": "Mn2VO5", "space_group": "C2/c", "property": "magnetic ordering temperature, exchange couplings and magnons", "method": {"name": "r²SCAN+U (U = 1.7 eV on Mn and 1 eV on V) fit to collinear orders' energies, with a classical Monte Carlo", "program": "The DFT code and UppASD 6.0.2", "known_error": "On oxides and fluorides with a U it was mostly too low, and came within a quarter of the measured ordering temperature for 7 of 9 in our first test but only 1 of 11 in a second, where it gave 0.1 to 2 times the measured one, and it was far too high for a ferromagnetic iodide."}, "notes": ["These values belong to the calculated collinear order, which may well not be the real one, and another order would have others.", "The couplings are from the energies of collinear orders, with the relaxed crystal held. 25 runs were made, in cells of up to 32 atoms. The k-meshes have 48 to 100 points.", "The Curie–Weiss temperature is much rougher than an ordering temperature, and can have the wrong sign where couplings compete.", "A coupling's neighbours are the number of such pairs that an atom of its first site has, on average.", "With a U the couplings and magnons may still be too strong. Classical spins order too low, which can hide that in the temperature.", "An element's sites are numbered as they come in the structure.", "The remaining notes are on the crystal's structure and ground state.", "In our tests on oxides, the gap in r²SCAN with a U missed measured ones by 0.5 eV on average, and was about as often too wide as too narrow.", "r²SCAN+U can choose the wrong magnetic order, or give one to a crystal that really has none."], "structure": {"cell": {"a": 7.706, "b": 8.265, "c": 7.169, "beta": 120.38}, "sites": [["Mn", "4a", 0, 0, 0], ["Mn", "4c", 0.25, 0.25, 0], ["V", "4e", 0, 0.3857, 0.25], ["O", "4e", 0, 0.9052, 0.25], ["O", "8f", 0.0181, 0.2627, 0.072], ["O", "8f", 0.2086, 0.4884, 0.8657]], "relaxed_in": "r²SCAN+U (U = 1.7 eV on Mn and 1 eV on V)", "starting_structure": "a calculated one from the Alexandria database"}, "values": {"neel_temperature_K": null, "mean_field_temperature_K": null, "curie_weiss_temperature_K": -0.52, "model_keeps_the_order": null, "magnon_bandwidth_meV": null, "mean_spins_with_what_they_induce_μB": {"Mn1": 4.0, "Mn2": 5.0}, "chief_couplings": [{"pair": "Mn1–Mn2", "distance_Å": 2.83, "neighbours": 2, "spins": "opposed", "J_meV": -11.7}, {"pair": "Mn1–Mn2", "distance_Å": 3.72, "neighbours": 2, "spins": "parallel", "J_meV": 8.6}, {"pair": "Mn1–Mn2", "distance_Å": 5.44, "neighbours": 2, "spins": "parallel", "J_meV": 0.38}, {"pair": "Mn1–Mn1", "distance_Å": 3.58, "neighbours": 2, "spins": "opposed", "J_meV": 11.8}, {"pair": "Mn1–Mn1", "distance_Å": 5.55, "neighbours": 4, "spins": "opposed", "J_meV": 0.4}, {"pair": "Mn1–Mn1", "distance_Å": 5.65, "neighbours": 2, "spins": "parallel", "J_meV": 0.9}, {"pair": "Mn2–Mn2", "distance_Å": 3.7, "neighbours": 2, "spins": "opposed", "J_meV": -3.5}, {"pair": "Mn2–Mn2", "distance_Å": 5.47, "neighbours": 4, "spins": "opposed", "J_meV": -0.5}, {"pair": "Mn2–Mn2", "distance_Å": 5.65, "neighbours": 2, "spins": "parallel", "J_meV": -0.7}, {"pair": "Mn2–Mn2", "distance_Å": 6.45, "neighbours": 2, "spins": "opposed", "J_meV": 0.8}]}, "ground_state": {"method": "r²SCAN+U", "program": "dft", "energy_above_hull_meV_per_atom": 35, "magnetic_order": "antiferromagnetic"}, "notes_on_the_results": {"notes": ["They are fitted to E = −Σ J e·e over pairs of unit vectors, so a positive J favours parallel spins. There are 16 couplings, out to 6.7 Å, which take in those of longer bonds. Of the couplings, 6 are too small to tell from none, and taken as none. The fit has no separate term for one bond within that reach. The fit misses the energies by 0.32 meV per spin, where those energies span 41 meV per spin. With only 7 of the couplings it misses by 0.70, so the others may be standing in for something else, and the results are rough.", "All of one atom's couplings add up to: Mn1 +17.9, Mn2 +47.2 meV. In such a sum each counts as positive where it favours this order. In the model, parallel spins lie 14 meV per spin above this order, with the structure held.", "Cooled in UppASD, the model ends in a spiral or canted state, 0.64 meV per spin below this order. That gain is 3.8% of the cooled state's energy. In that state the Mn1–Mn1 pairs at 3.58 Å that are opposed in this order have a mean cosine of −0.21, and the Mn1–Mn2 pairs at 3.72 Å that are parallel in this order have a mean cosine of +0.72. The gain is under twice what the fit misses its own energies by, so it doesn't show which state is really lower.", "In a classical Monte Carlo (UppASD) the cooled state orders at 54 K, against 136 K in mean field. Since that state isn't the collinear order that was calculated, neither of its temperatures is given as a value.", "With the same couplings, quantum spins that all had one S would have mean-field and Curie–Weiss temperatures (S + 1)/S times as large as these classical ones. But the model's moments differ in size, and if the real spins do too, no such factor holds."]}, "run_times": {"this_property": ["r²SCAN+U single point, 25 runs (spin-polarised): from 10 s (16 atoms, 100 k-points) to 58 s (32 atoms, 60 k-points) on 16 vCPUs (AMD EPYC), summing to 13 min.", "UppASD, classical Heisenberg Monte Carlo temperature scan with the model's ground state (4 spins and 30 couplings per cell, supercells of some thousands of spins): 1.7 min on 16 vCPUs (AMD EPYC).", "Together these used 3.9 vCPU-hours."]}}